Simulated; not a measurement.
{"formula": "Ba3NiRu2O9", "space_group": "P-3m1", "property": "orbital make-up of the electronic states", "method": {"name": "r²SCAN+U (U = 2.4 eV on Ni), with Löwdin's projections of the states", "program": "our DFT code", "known_error": "In our tests on eleven compounds of Cr to Ni, VASP's U, which acts on other orbitals than our DFT code's, gave the d states 1 to 9 points more of the valence edge, in one made the lowest empty state another band's, and moved the d states' centre up by up to 0.4 eV and the anion's p down by up to 0.6 in the five where those were compared, while another choice of orbitals often changes a share by 10 to 60% of itself."}, "notes": ["Our DFT code projects the states on free atoms' orbitals, made orthogonal by Löwdin's method, and our own script averages over energy, so counts and shares are approximate.", "A shell's centre is the mean energy of the middle 80% of its filled states, over all its element's atoms, and its marks are the means around their 10% and 90% points. Its count includes its share of the bonds, so a formally empty shell has one too.", "What a shell has below the lowest energy that is counted, as in the 2s bands of N, O and F, is left out, so its count can be short.", "Energies are from the valence-band top, and states are counted down to −12 eV, or −17 for Ba 5p. A shell may have gaps between its marks, so its centre is a mean and needn't be a level. Weight in a distant band can pull a mark far out, and the centre too.", "The U lowers the filled states of the shell that it acts on and raises the empty ones, so these figures depend on its size.", "The shares of the highest filled and the lowest empty state are means over any states that are degenerate with them. Those within 0.3 eV can differ, since a flatter band nearby can outweigh that state.", "The rest of the states lies in shells that aren't named, such as most elements' outer s, or in no orbital, as between the atoms. Most metals' empty p shells aren't projected on, so their neighbours' counts and shares take in part of that weight.", "The empty d shell of Ba is projected on for the shares, and not for the counts.", "The d shell of Ba is wide enough to take in part of the neighbours' states, so its weight in the filled states can be too high.", "These states are calculated without spin–orbit coupling, which would split Ba 5p.", "The remaining notes are on the crystal's structure and ground state.", "r²SCAN+U can choose the wrong magnetic order, or give one to a crystal that really has none."], "caution": "The crystal's structure or ground state is in some doubt; see the notes after the results.", "structure": {"cell": {"a": 5.678, "c": 6.966}, "sites": [["Ba", "1a", 0, 0, 0], ["Ba", "2d", "1/3", "2/3", 0.3369], ["Ni", "1b", 0, 0, 0.5], ["Ru", "2d", "1/3", "2/3", 0.83], ["O", "3e", 0.5, 0, 0], ["O", "6i", 0.1726, 0.8274, 0.6749]], "relaxed_in": "r²SCAN+U (U = 2.4 eV on Ni)", "starting_structure": "a calculated one from the Alexandria database"}, "values": {"filled_shells": {"Ba 5p": {"electrons_per_atom": 5.9, "centre_eV": -10.75, "lower_mark_eV": -11.1, "upper_mark_eV": -9.0}, "Ni 3d": {"electrons_per_atom": 8.1, "centre_eV": -3.73, "lower_mark_eV": -6.0, "upper_mark_eV": -1.6}, "Ru 4d": {"electrons_per_atom": 5.6, "centre_eV": -4.2, "lower_mark_eV": -6.4, "upper_mark_eV": -0.3}, "O 2p": {"electrons_per_atom": 5.1, "centre_eV": -2.8, "lower_mark_eV": -5.8, "upper_mark_eV": -0.8}}, "shares_within_0.3_eV_of_the_valence_band_top_percent": {"O 2p": 58, "Ru 4d": 36, "Ba 5d": 3, "Ni 3d": 1, "the rest": 3}, "shares_within_0.3_eV_of_the_conduction_band_bottom_percent": {"Ru 4d": 60, "O 2p": 31, "Ba 5d": 5, "Ni 3d": 1, "the rest": 3}, "shares_of_the_highest_filled_state_percent": {"O 2p": 59, "Ru 4d": 37, "Ba 5d": 2, "the rest": 2}, "shares_of_the_lowest_empty_state_percent": {"Ru 4d": 63, "O 2p": 24, "Ba 5d": 8, "Ni 3d": 2, "the rest": 3}}, "ground_state": {"method": "r²SCAN+U", "program": "our DFT code", "energy_above_hull_meV_per_atom": 11, "magnetic_order": "antiferromagnetic"}, "notes_on_the_results": {"notes": ["The highest energy at which Ba 5p holds most of the states is −10.38 eV, and the next band begins 3.50 eV above that.", "The remaining notes are on the crystal's structure and ground state.", "The crystal lies 11 meV per atom above another structure of this formula, one from the Materials Project in space group P6_3/mmc.", "The crystal has moments on Ru, which has no U, and in our tests on such compounds the gap in r²SCAN+U was typically a third of HSE06's.", "The ground state leaves out spin–orbit coupling, which is strong on Ru, and can change or remove the moments, and with them the order and any gap."]}, "run_times": {"this_property": ["Our DFT code, r²SCAN+U single point with density of states, 2 runs (30 atoms, 75 k-points, 484-point k-mesh for the density of states, spin-polarised): 67 to 75 s each on 16 vCPUs (AMD EPYC).", "Of these, the runs added for the analysis of the shells (methods run: r²SCAN+U) used 18 vCPU-minutes.", "Of these, the runs added for the analysis of the band edges (methods run: r²SCAN+U) used 20 vCPU-minutes.", "A calculation may also rest on runs that weren't added for it."]}}